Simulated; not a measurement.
{"material": "amorphous Al₆₇Ge₃₃ oxide", "family": "silicate glasses and oxynitrides", "design": {"base": "Al", "second": "Ge", "second_percent": 33, "third": null, "third_percent": 0, "fourth": null, "fourth_percent": 0, "nitrogen": 0}, "nominal_atomic_percent": {"Al": 25.14, "Ge": 12.38, "O": 62.48}, "method": "One cell of this glass, which learned potentials quenched from the melt and DFT then relaxed. One cell's values scatter about the glass's. Springs kept the hot anions from pairing. So fast a quench leaves more disorder than a real glass has, and the composition may really crystallise or unmix. VASP then calculated the cells in r²SCAN+rVV10 at one k-point, without spin. A cell counts as relaxed if no force is over 0.15 eV/Å. A learned potential proposes how the ions follow a strain or a field, and directions in which it slides are pinned. That can leave one cell's modulus a fifth too high. The moduli are Voigt's averages, an upper bound. Neighbours are counted within 1.32 times the cation's usual distance to its three nearest anions, and their means are over the cations. The mean bond length averages each kind of bond's median. The formation energy is from the elements' crystals and molecules, whose runs had their own cutoff and k-meshes, with no correction. The electrons' responses are plain r²SCAN's. The spectrum is of independent electrons on a finer mesh, with the empty bands raised by HSE06's shift. Tauc's line is fitted where α is 30,000 to 200,000 per cm, and no gap is given where it ends well below the cells' lowest transitions. The index is at 633 nm, from ε∞ in a finite field, with that spectrum's dispersion.", "check_against_measurements": {"summary": "Against measurements on dense films and bulk glasses of oxides and oxynitrides, this method's mean error, and its root-mean-square error in a change, were: density 1% low and 5% (45 cases); Young's modulus 18% low and 21% (29 cases); index 1% high and 3% (34 cases); dielectric constant κ 3% low and 37% (76 cases); Tauc gap 13% low and 23% (31 cases, and 1 with no value). Over amorphous materials of all sorts, they were 1% high and 2% for 50 bond lengths, and 1% high and 13% for 53 coordination numbers. No formation energy or thermal conductivity was compared.", "properties": {"density": {"bar": "met", "least_change_taken_as_resolved": "12%"}, "Young's modulus": {"bar": "missed, with an error in a change of 21% (23% among films), against a bar of 11% and 64% for predicting no change", "least_change_taken_as_resolved": "26%"}, "refractive index": {"bar": "missed, with an error in a change of 4.1% among films, against a bar of 3.5% and 19% for predicting no change", "least_change_taken_as_resolved": "7%"}, "dielectric constant κ": {"bar": "missed, with an error in a change of 37% (45% among films), against a bar of 15% and 90% for predicting no change", "least_change_taken_as_resolved": "45%"}, "Tauc gap": {"bar": "missed, with an error in a change of 23%, against a bar of 9% and 39% for predicting no change", "least_change_taken_as_resolved": "26%"}, "mean bond length": {"bar": "missed, with an error in a change of 2.7% among films, against a bar of 2% and 22% for predicting no change", "least_change_taken_as_resolved": "4%"}, "mean coordination number": {"bar": "missed, with an error in a change of 13% (15% among films), against a bar of 10% and 69% for predicting no change", "least_change_taken_as_resolved": "17%"}}}, "atoms_in_the_cell": {"Al": 24, "Ge": 12, "O": 60}, "density_g_per_cm3": 4.028, "youngs_modulus_gpa": 146.616, "mean_coordination": 4.861, "mean_bond_length_angstrom": 1.831, "formation_energy_ev_per_atom": -2.669, "bulk_modulus_gpa": 127.583, "shear_modulus_gpa": 56.026, "failures": [], "structure_from_the_learned_potential": {"cubic_cell_side_angstrom": 10.068, "positions_angstrom": {"Al": [[7.102, 7.952, 1.89], [0.648, 4.36, 3.247], [5.39, 0.663, 1.037], [6.583, 6.922, 5.53], [8.145, 2.685, 1.839], [7.391, 1.508, 9.359], [4.004, 7.989, 5.516], [2.737, 0.665, 9.978], [8.451, 9.354, 6.896], [0.83, 1.57, 3.11], [6.098, 4.23, 7.324], [10.036, 6.84, 1.348], [0.405, 8.625, 8.937], [6.737, 9.759, 4.025], [6.84, 1.236, 6.586], [10.06, 0.981, 0.538], [8.826, 5.681, 5.916], [3.284, 3.829, 5.661], [3.319, 8.142, 9.929], [2.006, 2.918, 8.624], [4.196, 6.246, 7.81], [7.945, 5.061, 2.903], [1.173, 9.511, 5.85], [9.281, 7.7, 3.865]], "Ge": [[5.948, 2.799, 4.32], [1.849, 9.09, 2.765], [8.898, 3.735, 8.676], [6.264, 8.549, 8.858], [6.843, 5.638, 9.98], [3.234, 3.397, 1.459], [4.454, 8.189, 2.799], [1.453, 6.303, 5.711], [1.557, 5.452, 9.864], [0.47, 2.652, 6.123], [3.742, 0.907, 6.766], [4.963, 5.532, 3.216]], "O": [[0.214, 5.856, 6.809], [4.613, 3.987, 4.233], [8.389, 5.318, 9.214], [4.098, 4.836, 1.856], [6.788, 1.819, 1.041], [1.315, 1.717, 9.72], [5.377, 0.383, 6.993], [1.168, 5.543, 1.578], [2.961, 9.429, 6.283], [1.85, 3.063, 2.531], [8.318, 7.408, 5.367], [4.085, 9.716, 0.36], [2.034, 9.163, 9.256], [6.585, 5.788, 3.99], [0.425, 8.062, 2.508], [0.749, 1.035, 6.564], [3.558, 2.078, 5.5], [4.317, 4.54, 6.944], [7.733, 0.153, 5.464], [5.155, 7.037, 6.491], [9.41, 1.44, 2.143], [7.208, 5.379, 6.475], [3.351, 9.208, 3.764], [7.316, 8.207, 7.561], [3.974, 1.883, 1.079], [0.885, 7.809, 4.914], [8.908, 2.372, 9.896], [0.385, 6.992, 9.731], [8.462, 6.701, 2.14], [5.823, 9.362, 2.181], [0.311, 2.817, 4.384], [5.621, 5.389, 8.766], [1.873, 3.469, 6.879], [0.04, 8.818, 7.194], [3.902, 6.767, 3.984], [1.98, 4.916, 4.671], [9.425, 5.488, 4.177], [9.267, 4.062, 2.142], [7.018, 7.486, 0.105], [1.024, 0.087, 4.106], [4.675, 7.861, 8.781], [2.837, 6.887, 6.552], [5.773, 1.17, 3.856], [2.975, 7.929, 1.675], [6.396, 0.028, 9.64], [0.61, 4.184, 8.992], [5.536, 6.957, 2.072], [7.013, 3.117, 8.48], [7.34, 3.325, 3.409], [3.278, 1.587, 8.342], [9.423, 9.583, 9.945], [2.889, 6.425, 9.23], [6.836, 4.762, 1.398], [8.018, 0.806, 7.811], [1.634, 0.425, 1.685], [9.135, 3.42, 6.893], [5.662, 8.433, 4.595], [6.356, 2.839, 6.039], [8.013, 8.848, 3.167], [2.782, 3.969, 9.899]]}}, "structure_relaxed_by_dft": {"cubic_cell_side_angstrom": 10.073, "positions_angstrom": {"Al": [[7.107, 7.959, 1.888], [0.652, 4.368, 3.23], [5.39, 0.662, 1.046], [6.594, 6.937, 5.547], [8.149, 2.677, 1.848], [7.381, 1.518, 9.366], [4.021, 7.989, 5.521], [2.733, 0.657, 9.993], [8.46, 9.367, 6.901], [0.833, 1.574, 3.111], [6.103, 4.241, 7.325], [10.034, 6.841, 1.345], [0.404, 8.621, 8.937], [6.738, 9.764, 4.03], [6.856, 1.252, 6.592], [10.063, 0.978, 0.538], [8.835, 5.689, 5.916], [3.285, 3.833, 5.665], [3.318, 8.138, 9.932], [2.011, 2.914, 8.627], [4.198, 6.249, 7.818], [7.948, 5.062, 2.905], [1.18, 9.515, 5.85], [9.288, 7.703, 3.87]], "Ge": [[5.946, 2.803, 4.319], [1.843, 9.094, 2.768], [8.901, 3.734, 8.685], [6.26, 8.565, 8.852], [6.843, 5.646, 9.994], [3.243, 3.396, 1.465], [4.444, 8.196, 2.786], [1.462, 6.306, 5.708], [1.559, 5.446, 9.874], [0.469, 2.652, 6.121], [3.749, 0.91, 6.766], [4.974, 5.542, 3.214]], "O": [[0.222, 5.85, 6.808], [4.612, 3.996, 4.235], [8.396, 5.319, 9.237], [4.084, 4.85, 1.86], [6.786, 1.824, 1.049], [1.31, 1.716, 9.721], [5.391, 0.398, 7.0], [1.158, 5.54, 1.593], [2.974, 9.431, 6.273], [1.848, 3.059, 2.531], [8.33, 7.413, 5.373], [4.085, 9.708, 0.374], [2.033, 9.16, 9.258], [6.597, 5.797, 4.0], [0.412, 8.067, 2.503], [0.75, 1.031, 6.567], [3.564, 2.08, 5.493], [4.321, 4.543, 6.948], [7.74, 0.162, 5.469], [5.163, 7.033, 6.503], [9.416, 1.435, 2.146], [7.221, 5.384, 6.481], [3.357, 9.23, 3.751], [7.321, 8.218, 7.559], [3.976, 1.877, 1.079], [0.896, 7.822, 4.911], [8.903, 2.368, 9.915], [0.392, 6.989, 9.735], [8.457, 6.697, 2.13], [5.828, 9.365, 2.192], [0.308, 2.826, 4.38], [5.63, 5.396, 8.767], [1.88, 3.465, 6.883], [0.045, 8.824, 7.196], [3.909, 6.784, 3.989], [1.987, 4.912, 4.669], [9.436, 5.506, 4.168], [9.265, 4.058, 2.142], [7.019, 7.502, 0.104], [1.023, 0.093, 4.108], [4.671, 7.868, 8.783], [2.842, 6.894, 6.559], [5.779, 1.17, 3.85], [2.961, 7.923, 1.67], [6.387, 0.042, 9.644], [0.608, 4.177, 8.995], [5.54, 6.962, 2.072], [7.009, 3.118, 8.48], [7.349, 3.328, 3.417], [3.278, 1.577, 8.35], [9.434, 9.577, 9.953], [2.892, 6.424, 9.233], [6.823, 4.762, 1.412], [8.025, 0.808, 7.823], [1.633, 0.426, 1.675], [9.138, 3.41, 6.9], [5.675, 8.443, 4.621], [6.367, 2.85, 6.039], [8.016, 8.845, 3.176], [2.781, 3.963, 9.907]]}}, "run_times": ["melt and quench on the learned potential PET-MAD-S 1.6 (with VASP's single points, to correct its pressure), 6 runs (96 to 104 atoms): 3,376 to 6,080 s each on 4 vCPUs (Intel Xeon).", "r²SCAN+rVV10 relaxation in VASP, 6 runs (96 to 104 atoms): 503 to 1,239 s each on 16 vCPUs (AMD EPYC).", "r²SCAN response to a field in VASP, 4 runs (96 to 104 atoms): 902 to 1,931 s each on 16 vCPUs (AMD EPYC, Intel Xeon).", "r²SCAN+rVV10 force constants in VASP, 4 runs (96 to 104 atoms): 709 to 1,228 s each on 16 vCPUs (AMD EPYC, Intel Xeon).", "r²SCAN+rVV10 elastic constants in VASP, 6 runs (96 to 104 atoms): 1,190 to 2,202 s each on 16 vCPUs (AMD EPYC, Intel Xeon).", "HSE06 levels in VASP, 4 runs (96 to 104 atoms): 183 to 347 s each on 16 vCPUs (AMD EPYC).", "r²SCAN optical spectrum in VASP, 4 runs (96 to 104 atoms): 500 to 898 s each on 16 vCPUs (AMD EPYC, Intel Xeon)."]}